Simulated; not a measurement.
{"formula": "YNiAl4Ge2", "space_group": "R-3m", "property": "phonon spectrum", "method": {"name": "harmonic phonons by finite displacements in r²SCAN", "program": "The DFT code for the forces and phonopy 4.13 for the interpolation, with our own scripts for the force constants and sums", "known_error": "In our tests on crystals that r²SCAN makes metals without moments, the entropy at 298 K was typically 2% from the measured one and at worst 13% too low (13 crystals), the highest optical frequency at Γ, without any longitudinal shift, typically 4% and at worst 14% (14), and the zone's boundary wasn't tested."}, "notes": ["The force constants are from frozen waves at 8 distinct wavevectors, on a superlattice that is at least 16 Å across.", "The electrons are smeared by 0.15 eV, which weakens any anomaly that comes from the Fermi surface.", "The sums over the modes are given whether or not the crystal survives to each temperature, and leave out anharmonicity, thermal expansion and the electrons' part.", "The k-points can move a metal's low modes far: in our tests a denser mesh raised one by half in one metal, and made a large imaginary one real in another.", "An instability that the Fermi surface causes between the calculated wavevectors could be missed, as could a weak one to a uniform strain.", "The Debye temperature is that of a Debye spectrum with the same mean frequency, and can lie far from the usual one, which rests on the sound waves.", "The dispersion's lines are in the reciprocal axes of the conventional cell, and run from Γ up to the wave that doubles the primitive cell. A point with * is interpolated, which is least sure for the lowest branches, and can make a real mode imaginary.", "Wavevectors q are in the reciprocal axes of the conventional cell."], "structure": {"cell": {"a": 4.07, "c": 30.852}, "sites": [["Y", "3a", 0, 0, 0], ["Ni", "3b", 0, 0, 0.5], ["Al", "6c", 0, 0, 0.189], ["Al", "6c", 0, 0, 0.423], ["Ge", "6c", 0, 0, 0.2764]], "relaxed_in": "r²SCAN", "starting_structure": "a calculated one from the Open Quantum Materials Database"}, "values": {"has_imaginary_modes": false, "highest_frequency_cm-1": 373, "optical_frequencies_at_gamma_cm-1": [96, 96, 108, 108, 146, 146, 169, 175, 203, 258, 283, 283, 284, 284, 287, 303, 303, 308, 329, 329, 344], "frequencies_at_zone_boundary_cm-1": {"q = (0, 0, 3/2)": [54, 54, 62, 62, 94, 101, 124, 124, 144, 144, 189, 215, 264, 275, 282, 282, 287, 287, 302, 302, 311, 329, 329, 348], "q = (0, 1/2, 1)": [87, 95, 116, 128, 148, 156, 159, 176, 187, 193, 193, 209, 224, 227, 242, 283, 287, 291, 291, 306, 327, 337, 352, 354], "q = (1/2, 0, 1/2)": [92, 109, 120, 121, 136, 150, 155, 180, 192, 192, 193, 210, 224, 227, 242, 282, 288, 291, 292, 307, 325, 337, 352, 356]}, "dispersion_cm-1": {"(ζ, 0, 0)": {"ζ = 0": [0, 0, 0, 96, 96, 108, 108, 146, 146, 169, 175, 203, 258, 283, 283, 285, 285, 287, 303, 303, 308, 329, 329, 344], "ζ = 3/8*": [91, 105, 113, 119, 129, 149, 166, 174, 178, 184, 199, 207, 222, 237, 240, 279, 281, 293, 297, 308, 324, 333, 349, 353], "ζ = 3/4": [73, 75, 95, 118, 136, 151, 154, 158, 159, 167, 185, 206, 226, 248, 258, 275, 285, 294, 299, 311, 316, 332, 343, 346], "ζ = 9/8*": [55, 62, 81, 88, 97, 130, 132, 139, 146, 153, 185, 209, 246, 266, 274, 279, 286, 300, 300, 304, 310, 331, 334, 344], "ζ = 3/2": [87, 95, 116, 128, 148, 156, 159, 176, 187, 193, 193, 209, 224, 227, 242, 283, 287, 291, 291, 306, 327, 337, 352, 354]}, "(ζ, ζ, 0)": {"ζ = 0": [0, 0, 0, 96, 96, 108, 108, 146, 146, 169, 175, 203, 258, 283, 283, 285, 285, 287, 303, 303, 308, 329, 329, 344], "ζ = 1/6*": [81, 100, 110, 112, 139, 143, 150, 164, 173, 175, 194, 203, 221, 238, 260, 270, 284, 288, 304, 306, 321, 327, 345, 351], "ζ = 1/4": [99, 105, 114, 145, 151, 158, 164, 170, 179, 191, 197, 201, 219, 230, 239, 273, 284, 285, 300, 303, 326, 328, 344, 366], "ζ = 1/3*": [103, 115, 118, 148, 154, 162, 165, 174, 189, 192, 193, 216, 216, 218, 227, 278, 279, 284, 298, 298, 330, 336, 336, 373], "ζ = 1/2": [87, 95, 116, 128, 148, 156, 159, 176, 187, 193, 193, 209, 224, 227, 242, 283, 287, 291, 291, 306, 327, 337, 352, 354]}, "(0, 0, ζ)": {"ζ = 0": [0, 0, 0, 96, 96, 108, 108, 146, 146, 169, 175, 203, 258, 283, 283, 285, 285, 287, 303, 303, 308, 329, 329, 344], "ζ = 3/8*": [15, 15, 24, 91, 91, 112, 112, 146, 146, 158, 182, 205, 259, 283, 283, 285, 285, 286, 303, 303, 309, 329, 329, 345], "ζ = 3/4*": [30, 30, 49, 81, 81, 118, 118, 141, 145, 145, 187, 209, 260, 282, 282, 282, 286, 286, 302, 302, 310, 329, 329, 346], "ζ = 9/8*": [44, 44, 71, 71, 73, 120, 122, 122, 145, 145, 189, 213, 263, 277, 282, 282, 287, 287, 302, 302, 311, 329, 329, 347], "ζ = 3/2": [54, 54, 62, 62, 94, 101, 124, 124, 144, 144, 189, 215, 264, 275, 282, 282, 287, 287, 302, 302, 311, 329, 329, 348]}}, "density_of_states": {"bin_width_cm-1": 20, "percent_of_modes": [0, 0, 1, 1, 5, 8, 5, 9, 8, 8, 6, 7, 3, 5, 11, 8, 8, 6, 1]}, "mean_frequency_cm-1": 220, "mean_frequency_by_element_cm-1": {"Y": 135, "Ni": 221, "Al": 266, "Ge": 171}, "debye_temperature_of_the_mean_frequency_K": 422, "widest_gap_cm-1": 0, "zero_point_energy_meV_per_atom": 41.0, "vibrational_free_energy_meV_per_atom": {"50 K": 41, "100 K": 39, "200 K": 25, "298 K": 2, "600 K": -110, "1000 K": -318}, "vibrational_entropy_J_per_K_mol_atoms": {"50 K": 1.5, "100 K": 6.9, "200 K": 18.3, "298 K": 26.8, "600 K": 43.3, "1000 K": 55.9}, "isochoric_heat_capacity_J_per_K_mol_atoms": {"50 K": 4.1, "100 K": 12.1, "200 K": 20.0, "298 K": 22.5, "600 K": 24.3, "1000 K": 24.7}, "isochoric_specific_heat_at_298_K_J_per_g_K": 0.449, "mean_on_site_force_constant_N_per_m": {"Y": 104, "Ni": 186, "Al": 121, "Ge": 141}, "rms_displacement_along_one_axis_at_298_K_Å": {"Y": 0.08, "Ni": 0.067, "Al": 0.081, "Ge": 0.075}, "rms_displacement_along_one_axis_at_0_K_Å": {"Y": 0.039, "Ni": 0.039, "Al": 0.052, "Ge": 0.04}, "rms_displacement_by_axis_at_298_K_Å": {"Y": {"c": 0.081, "perpendicular to c": 0.079}, "Ni": {"c": 0.067, "perpendicular to c": 0.066}, "Al": {"c": 0.083, "perpendicular to c": 0.08}, "Ge": {"c": 0.075, "perpendicular to c": 0.075}}}, "ground_state": {"method": "r²SCAN", "program": "dft", "energy_above_hull_meV_per_atom": 0, "magnetic_order": "none"}, "notes_on_the_results": {"notes": ["The zone's boundary is listed only where a wave doubles the cell. The softest mode there has 49% of its kinetic energy on Ge, 39% on Y and 11% on Al, and moves the atoms mostly perpendicular to c. Y moves furthest.", "The spectrum has no gap wider than 6 cm⁻¹."]}, "run_times": {"this_property": ["r²SCAN single point (8 atoms, 800 k-points): 16 s on 4 vCPUs (AMD EPYC).", "r²SCAN single point, 61 runs: from 28 s (8 atoms, 800 k-points) to 4.0 min (32 atoms, 200 k-points) on 16 vCPUs (AMD EPYC), summing to 96 min.", "phonopy, phonon spectrum and thermal properties from given force constants (8 atoms): 1 s on 4 vCPUs (AMD EPYC).", "phonopy, phonon density of states from given force constants (8 atoms): 2 s on 4 vCPUs (AMD EPYC).", "phonopy, phonon dispersion from given force constants (8 atoms): 1 s on 4 vCPUs (AMD EPYC).", "Together these used 26 vCPU-hours."]}}